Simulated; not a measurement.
{"formula": "Ba2(BO3)Br", "space_group": "P-3m1", "property": "lattice thermal conductivity", "of": {"temperature_K": 600}, "method": {"name": "the phonons' Boltzmann equation with three-phonon, four-phonon and isotope scattering, and wave-like tunnelling between branches, on forces from r²SCAN", "program": "The DFT code, phono3py 4.13 and FourPhonon 1.3, with our own scripts for the force constants", "known_error": "In our test of r²SCAN near 300 K on 7 crystals with such strongly damped phonons, it was typically a factor of 1.4 from the measured value, and mostly too low."}, "notes": ["The crystal is taken as perfectly ordered, and any mixing of its elements on one kind of site, as in a solid solution, would usually lower the conductivity, and greatly if their masses differ widely.", "The conductivity is a mean over directions, for the perfect lattice as it is at 0 K, whether or not that survives to this temperature.", "The force constants were fitted to the forces in 86 randomly displaced supercells, with Born charges found by perturbation theory with r²SCAN.", "The strongest bonds set the cubic forces' share, which says little of a loosely held atom.", "The carriers' medians are weighted by the heat that each mode carries, and that of the free path needn't be the product of the other two. These medians follow whichever modes still carry the heat, so more scattering can raise them.", "Branches are counted from the lowest at each wavevector.", "The phonons' mesh has 605 wavevectors, and a listed mode's share of the heat is that of all its equivalent wavevectors together. The modes nearest Γ also stand for the longer waves that the mesh misses, so their shares, and those of the lowest frequencies, depend on the mesh. The four-phonon rates are sampled at random, so the lifetime and share of a mode that is scattered mostly that way can be far off.", "Tunnelling between branches is in the conductivity, and is left out of the shares of the heat and of the medians.", "An element's sites are numbered in the order in which the structure lists them.", "Wavevectors q are in the reciprocal axes of the conventional cell.", "The remaining notes are on the crystal's structure and ground state.", "The gap in r²SCAN is typically 20 to 30% too narrow, by our tests."], "caution": "Some of these results are doubtful; see the notes after them.", "structure": {"cell": {"a": 5.527, "c": 11.089}, "sites": [["Ba", "2d", "1/3", "2/3", 0.0733], ["Ba", "2d", "1/3", "2/3", 0.7019], ["B", "2c", 0, 0, 0.1322], ["O", "6i", 0.1449, 0.8551, 0.8681], ["Br", "2d", "1/3", "2/3", 0.3874]], "relaxed_in": "r²SCAN", "starting_structure": "a calculated one from the Open Quantum Materials Database"}, "values": {"conductivity_W_per_m_K": 0.99, "conductivity_by_axis_W_per_m_K": {"a": 1.2, "b": 1.2, "c": 0.6}, "isotopically_pure_conductivity_W_per_m_K": 1.0, "conductivity_in_100_nm_grains_W_per_m_K": 0.84, "conductivity_by_axis_within_one_100_nm_grain_W_per_m_K": {"a": 1.0, "b": 1.0, "c": 0.49}, "frequency_below_which_heat_is_carried_in_100_nm_grains_cm-1": {"50%": 46, "90%": 142}, "percent_of_heat_by_the_lowest_three_branches_in_100_nm_grains": 68, "lattice_thermal_diffusivity_mm2_per_s": 0.55, "isochoric_heat_capacity_MJ_per_m3_K": 1.79, "heat_carriers": {"median_free_path_nm": 11, "median_speed_km_per_s": 1.9, "median_lifetime_ps": 4.7, "percent_of_heat_capacity_that_carries_half_the_heat": 0.72}, "frequency_below_which_heat_is_carried_cm-1": {"50%": 34, "90%": 116}, "percent_of_heat_by_frequency_cm-1": {"0 to 20": 23, "20 to 40": 31, "40 to 60": 22, "60 to 80": 8, "80 to 100": 4, "100 to 120": 1, "120 to 140": 2, "140 to 160": 1, "160 to 180": 1, "180 to 200": 2, "over 200": 4}, "percent_of_heat_by_branch": {"1": 28, "2": 25, "3": 21, "4": 5, "5": 4, "6": 1, "7 to 42": 16}, "modes_that_carry_the_most_heat": [{"branch": 1, "at": "q = (1/11, 0, 0)", "equivalent_wavevectors": 6, "frequency_cm-1": 12, "speed_km_per_s": 1.9, "lifetime_ps": 53, "percent_of_heat": 6.6}, {"branch": 2, "at": "q = (1/11, 0, 0)", "equivalent_wavevectors": 6, "frequency_cm-1": 15, "speed_km_per_s": 2.3, "lifetime_ps": 28, "percent_of_heat": 5.0}, {"branch": 3, "at": "q = (1/11, 0, 0)", "equivalent_wavevectors": 6, "frequency_cm-1": 29, "speed_km_per_s": 4.3, "lifetime_ps": 7.9, "percent_of_heat": 4.8}, {"branch": 3, "at": "q = (0, 1/11, 1/5)", "equivalent_wavevectors": 6, "frequency_cm-1": 33, "speed_km_per_s": 3.8, "lifetime_ps": 7.7, "percent_of_heat": 3.2}, {"branch": 3, "at": "q = (1/11, 0, 1/5)", "equivalent_wavevectors": 6, "frequency_cm-1": 33, "speed_km_per_s": 3.8, "lifetime_ps": 7.0, "percent_of_heat": 2.9}, {"branch": 1, "at": "q = (1/11, 0, 1/5)", "equivalent_wavevectors": 6, "frequency_cm-1": 18, "speed_km_per_s": 2.1, "lifetime_ps": 21, "percent_of_heat": 2.8}, {"branch": 1, "at": "q = (0, 1/11, 1/5)", "equivalent_wavevectors": 6, "frequency_cm-1": 19, "speed_km_per_s": 2.2, "lifetime_ps": 18, "percent_of_heat": 2.6}, {"branch": 1, "at": "q = (0, 0, 1/5)", "equivalent_wavevectors": 2, "frequency_cm-1": 10, "speed_km_per_s": 1.6, "lifetime_ps": 85, "percent_of_heat": 2.6}], "heat_capacity_weighted_anharmonic_linewidth_percent_of_frequency": 6.7, "that_linewidth_without_four_phonon_scattering_percent": 3.9, "cubic_forces_at_classical_thermal_displacements_percent_of_harmonic": 21, "four_phonon_percent_of_heat_carrying_phonons_scattering": 17, "tunnelling_percent_of_conductivity": 23}, "ground_state": {"method": "r²SCAN", "program": "dft", "energy_above_hull_meV_per_atom": 0, "magnetic_order": "none"}, "notes_on_the_results": {"notes": ["The conductivity would be 20% higher without four-phonon scattering, and 1% lower in the relaxation-time approximation.", "Our own correction for the longest sound waves, which phono3py's mesh samples poorly, gives 11% of the conductivity.", "The grains' walls are taken to scatter every phonon. The conductivity in grains includes 0.23 W/(m K) of tunnelling, which was calculated again with the walls' scattering added to the modes' widths. The values by axis within one grain include tunnelling.", "Tunnelling isn't calculated again for the mean values without four-phonon scattering and with one isotope of each element, but is held at 0.23 W/(m K).", "By the fitted force constants, the lowest optical mode at Γ is 50 cm⁻¹, moving the atoms mostly perpendicular to c, with 60% of its kinetic energy on Ba (54% on Ba2) and 33% on Br; and the lowest mode of the waves that double the cell, at A, is 20 cm⁻¹, moving the atoms mostly perpendicular to c, with 72% of its kinetic energy on Ba (40% on Ba1 and 31% on Ba2), 13% on O and 12% on Br. Under 40 cm⁻¹ the fit can be off by tens of cm⁻¹, and can hide a weak instability. A mode can be low because its atoms are heavy, so these shares needn't show which atom is held most loosely.", "At 600 K its phonons are strongly damped. Heat then also shifts their frequencies, which is left out, and can change the value by a third or more.", "A separate calculation of its harmonic spectrum, by frozen waves, found no imaginary mode at its own wavevectors."]}, "run_times": {"this_property": ["Drawing of randomly displaced supercells: 1 s on 4 vCPUs (AMD EPYC).", "r²SCAN single point, 42 runs: from 13 s (42 atoms, 3 k-points) to 23 s (70 atoms, 2 k-points) on 4 vCPUs (AMD EPYC), summing to 13 min.", "r²SCAN single point, 48 runs: from 8 s (42 atoms, 2×2×2 k-mesh) to 20 s (70 atoms, 2×2×2 k-mesh) on 16 vCPUs (AMD EPYC), summing to 9.2 min.", "r²SCAN DFPT permittivity and Born charges with their ground state (14 atoms, 36 k-points, further k-points of its own for the field's response): 12 s on 16 vCPUs (AMD EPYC).", "phono3py and FourPhonon, phonon Boltzmann transport with three-phonon scattering and randomly sampled four-phonon processes, after a fit of force constants to given forces (14 atoms, 605 three-phonon q-points): 3.6 min on 16 vCPUs (AMD EPYC).", "Together these used 4.3 vCPU-hours."]}}